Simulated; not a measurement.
{"formula": "La2Au2In3", "space_group": "C2/m", "property": "electric field gradients and quadrupole couplings", "method": {"name": "r²SCAN", "program": "dft", "known_error": "These runs use's own PAW data, which differ from the ground state's."}, "notes": ["The gradients are for atoms at rest. Vzz is the tensor's principal value of largest size. A coupling is the size of eQVzz/h, for the isotope's tabulated quadrupole moment Q (Stone, IAEA, INDC(NDS)-0833, 2021). A site's number counts its element's sites in the structure's order.", "Spin–orbit coupling is left out, which can move the gradients at and beside Au and In. In our tests it moved some heavy elements' by next to nothing, and Bi's in Bi₂Se₃ by over half.", "At La, In1 and In2, a coarser mesh of k-points may change the gradient by up to a quarter, or by 0.04 × 10²¹ V/m² where it is small."], "structure": {"cell": {"a": 11.035, "b": 4.659, "c": 7.455, "beta": 111.88}, "sites": [["La", "4i", 0.3521, 0, 0.2122], ["Au", "4i", 0.3424, 0, 0.77], ["In", "2a", 0, 0, 0], ["In", "4i", 0.1101, 0, 0.4326]], "relaxed_in": "r²SCAN", "starting_structure": "a calculated one from the Alexandria database"}, "values": {"sites": {"La": {"Vzz_1e21_V_per_m2": 4.92, "asymmetry": 0.47, "isotope": "139La", "quadrupole_coupling_size_MHz": 24.5, "highest_NQR_line_MHz": 5.13}, "Au": {"Vzz_1e21_V_per_m2": 7.07, "asymmetry": 0.14, "Vzz_axis": "towards a neighbouring In", "isotope": "197Au", "quadrupole_coupling_size_MHz": 93.6, "highest_NQR_line_MHz": 46.9}, "In1": {"Vzz_1e21_V_per_m2": -11.7, "asymmetry": 0.1, "isotope": "115In", "quadrupole_coupling_size_MHz": 219, "highest_NQR_line_MHz": 36.5}, "In2": {"Vzz_1e21_V_per_m2": 6.31, "asymmetry": 0.77, "isotope": "115In", "quadrupole_coupling_size_MHz": 118, "highest_NQR_line_MHz": 18.7}}}, "ground_state": {"method": "r²SCAN", "program": "dft", "energy_above_hull_meV_per_atom": 68, "magnetic_order": "none"}, "notes_on_the_results": {"notes": ["By Löwdin's projections in the DFT code, Au's d orbitals hold 9.58 electrons, and dxy + dx²−y² − (dxz + dyz)/2 − dz² is 0.00, with z along the axis of Vzz. These counts move charge from anions to cations, so they compare only between sites with like neighbours, and to about 0.03 electron. A positive imbalance makes Vzz more positive, but uneven p orbitals, which aren't counted, often outweigh it.", "The gradient at Au is less sure than the known error says. Those of linear gold(I) were 11 to 38% too small, and those of square-planar gold(III) up to 1.9 mm/s off, most of all where the measured one is near zero."]}, "run_times": {"this_property": ["r²SCAN single point with electric field gradients (7 atoms, 2,304 k-points): 31 s on 16 vCPUs (Intel Xeon).", "r²SCAN single point with electric field gradients on a coarser k-mesh as a check (7 atoms, 1,176 k-points): 74 s on 4 vCPUs (Intel Xeon).", "r²SCAN single point (7 atoms, 525 k-points): 15 s on 16 vCPUs (AMD EPYC).", "Together these used 17 vCPU-minutes."]}}